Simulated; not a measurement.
{"formula": "Ag2Cr3TaS8", "space_group": "R-3m", "property": "dielectric response", "method": {"name": "PBEsol+U (U = 2.8 eV on Cr) perturbation theory, at 0 K", "program": "dft", "known_error": "In our tests of PBEsol on magnetic insulators, nearly all with a U, the electronic permittivity was typically 17% above the measured one (17 crystals, whose mean errors ran from 5 to 40%), and the static one typically 15% off, mostly too high, and at worst by about 43% (19, many measured at room temperature)."}, "notes": ["The values leave out spin–orbit coupling.", "The remaining notes are on the crystal's structure and ground state.", "r²SCAN can choose the wrong magnetic order, or give one to a crystal that really has none."], "caution": "The crystal's structure or ground state is in some doubt; see the notes after the results.", "structure": {"cell": {"a": 7.308, "c": 17.527}, "sites": [["Ag", "6c", 0, 0, 0.3724], ["Cr", "9d", 0.5, 0, 0.5], ["Ta", "3a", 0, 0, 0], ["S", "6c", 0, 0, 0.2337], ["S", "18h", 0.151, 0.849, 0.088]], "relaxed_in": "r²SCAN", "starting_structure": "a calculated one from the Materials Project"}, "values": {"static_permittivity": null, "electronic_permittivity": null, "ionic_permittivity": null, "refractive_index": null, "principal_refractive_indices": null, "birefringence": null, "reflectance_below_the_gap": null, "electronic_polarisability_Å3_per_formula_unit": null, "static_permittivity_tensor": null, "electronic_permittivity_tensor": null, "born_charges_e": null, "infrared_active_frequencies_cm-1": null, "permittivity_that_each_adds": null, "other_optical_frequencies_cm-1": null, "highest_polar_longitudinal_frequency_cm-1": null}, "ground_state": {"method": "r²SCAN", "program": "dft", "energy_above_hull_meV_per_atom": 3, "magnetic_order": "antiferromagnetic"}, "notes_on_the_results": {"notes": ["No permittivity is given. In r²SCAN the gap is under 0.3 eV, so the crystal was relaxed again in PBEsol+U, with a U of 2.8 eV on Cr. These results are for that crystal, and the structure that is given is the one from which it began. The new cell is 2.3% smaller, and its gap on the k-mesh is 0.12 eV. In PBEsol+U the crystal has no gap, so it screens a steady field completely.", "The remaining notes are on the crystal's structure and ground state.", "The ground state's band edges weren't searched for again with spin–orbit coupling, so its gap with that may be too wide.", "Calculated moments can open a gap as narrow as this crystal's in one that is really a metal, as r²SCAN's do in TaSe₂, though a real gap may also be wider."]}, "run_times": {"this_property": ["r²SCAN+U single point, 6 runs (28 atoms, 25 k-points, spin-polarised): 20 to 58 s each on 4 vCPUs, summing to 3.1 min.", "r²SCAN+U single point, 2 runs (28 atoms, spin-polarised): 19 s (108 k-points) and 24 s (128 k-points) on 16 vCPUs (Intel Xeon).", "r²SCAN+U search for the lowest filling of the orbitals (28 atoms, 4 k-points, spin-polarised, light settings): 13 s on 4 vCPUs (Intel Xeon).", "r²SCAN+U relaxation (28 atoms, 32 k-points, spin-polarised, 5 steps): 29 s on 16 vCPUs (Intel Xeon).", "PBEsol+U single point, 6 runs (28 atoms, 25 k-points, spin-polarised): 18 to 51 s each on 4 vCPUs (Intel Xeon), summing to 3.0 min.", "PBEsol+U single point, 2 runs (28 atoms, spin-polarised): 22 s (108 k-points) and 25 s (128 k-points) on 16 vCPUs (Intel Xeon).", "PBEsol+U search for the lowest filling of the orbitals (28 atoms, 4 k-points, spin-polarised, light settings): 29 s on 4 vCPUs (Intel Xeon).", "PBEsol+U relaxation (28 atoms, 108 k-points, spin-polarised, 6 steps): 52 s on 16 vCPUs (Intel Xeon).", "PBEsol+U single point with band energies, 4 runs (28 atoms, 108 k-points, spin-polarised): from 16 s (bands at 6 k-points) to 37 s (bands at 22 k-points) on 16 vCPUs (Intel Xeon), summing to 99 s.", "Together these used 99 vCPU-minutes."]}}